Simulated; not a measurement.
{"formula": "GdCd4O(BO3)3", "space_group": "Cm", "property": "the gap and the moments in a hybrid functional", "method": {"name": "a hybrid functional, starting from the crystal as relaxed in r²SCAN", "program": "dft", "settings": {"hybrid": "PBE0"}, "run_in": "PBE0", "as_run": ["The DFT code calculated the crystal as relaxed in r²SCAN, with no atom moved and in its magnetic order, in PBE0, which has 25% exact exchange at every range, with the rest of exchange and correlation from PBE."], "in_general": "Bands and any moments are made self-consistent in the hybrid from the ground state's magnetic order, with atoms held and without spin–orbit coupling. The less a crystal screens, the more exact exchange it needs. In our tests against 125 nonmagnetic solids' measured gaps, HSE06 was mostly nearer where PBE0 gave under 5 eV, which averaged 0.5 too wide. PBE0 was nearer above. Beyond 6.5 eV both fell short. The DFT code gives the levels and the moments, and our own scripts find the band edges among them."}, "notes": ["The DFT code calculated the crystal as relaxed in r²SCAN, with no atom moved and in its magnetic order, in PBE0, which has 25% exact exchange at every range, with the rest of exchange and correlation from PBE."], "structure": {"cell": {"a": 7.934, "b": 15.711, "c": 3.528, "beta": 100.12}, "sites": [["Gd", "2a", 0.0018, 0, -0.0058], ["Cd", "4b", 0.1435, 0.3874, 0.336], ["Cd", "4b", 0.2677, 0.1842, 0.6394], ["B", "2a", 0.3752, 0, 0.7082], ["B", "4b", 0.4579, 0.3036, 0.091], ["O", "2a", 0.2011, 0, 0.5849], ["O", "2a", 0.8224, 0, 0.4209], ["O", "4b", 0.0968, 0.1435, 0.0736], ["O", "4b", 0.298, 0.3255, 0.8963], ["O", "4b", 0.4614, 0.0764, 0.7691], ["O", "4b", 0.4797, 0.232, 0.3158]], "relaxed_in": "r²SCAN", "starting_structure": "a measured one from the Crystallography Open Database"}, "values": {"band_gap_by_PBE0_in_eV": 4.44}, "notes_on_the_results": {"notes": ["Band gap (PBE0): 4.44 eV, indirect. The least direct gap is 4.51 eV. That is in the zone of the magnetic cell, which is twice as large as the crystal's primitive cell and folds its bands. r²SCAN's own gap is 2.63 eV, and its least direct gap is 2.72 eV.", "Moments in PBE0: Gd 6.85 (6.84 before) μB, with a net moment of 0.00 μB per formula unit."]}, "run_times": {"this_calculation": ["PBE0 single point with band energies (36 atoms, 3×3×3 k-mesh, bands at 5 k-points, spin-polarised): 2.0 min on 32 vCPUs (AMD EPYC)."]}}